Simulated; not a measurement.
{"formula": "YMnRu", "space_group": "Imma", "property": "Mössbauer parameters", "of": {"nucleus": "99Ru"}, "method": {"name": "r²SCAN", "program": "dft", "known_error": "In our tests its isomer shifts missed 11 measured ones by 0.06 mm/s on average, of a range of 1.9."}, "notes": ["The parameters are for atoms at rest. Velocities are for the γ ray of 89.4 keV. The coupling is eQVzz, for the excited level's tabulated quadrupole moment Q of +231 mb (Stone, IAEA, INDC(NDS)-0833, 2021).", "The hyperfine field rests on the calculated magnetic order, leaves out its orbital and dipolar parts, which can be as large, and isn't given as a value. In our tests on two oxides, with parallel spins, it was 0.9 and 2.9 times the measured one.", "The isomer shift is against Ru metal, from the density at the nucleus by a straight line that is fitted to the measured shifts of 11 sites. Four of those are complex ions, which we calculated in salts of our own choice. We haven't compared this nucleus's calculated couplings with measured ones.", "The gradients are those of the magnetic state, whose order, uneven filling of the orbitals or slight distortion can give a site a gradient or an asymmetry that the structure's symmetry forbids.", "The remaining notes are on the crystal's structure and ground state.", "r²SCAN can give a metal moments that are too large, or that the real one lacks, and can choose the wrong order.", "r²SCAN's large moments on Mn made several metals' volumes over 5% too large in our tests."], "values": {"sites": {"Ru": {"isomer_shift_mm_per_s": 0.05, "quadrupole_coupling_mm_per_s": -0.37, "Vzz_1e21_V_per_m2": -4.76, "asymmetry": 0.39, "Vzz_axis": "at 34° to its shortest bond (to Mn)", "contact_hyperfine_field_T": null}}}, "structure": {"cell": {"a": 5.454, "b": 5.183, "c": 7.67}, "sites": [["Y", "4e", 0, 0.25, 0.624], ["Mn", "4a", 0, 0, 0], ["Ru", "4c", 0.25, 0.25, 0.25]], "relaxed_in": "r²SCAN", "starting_structure": "a calculated one from the Alexandria database"}, "ground_state": {"method": "r²SCAN", "program": "dft", "energy_above_hull_meV_per_atom": 0, "magnetic_order": "antiferromagnetic"}, "notes_on_the_results": {"notes": ["At Ru the calculation gives a contact hyperfine field of zero.", "By Löwdin's projections, Ru's d orbitals hold 7.51 electrons, and dxy + dx²−y² − (dxz + dyz)/2 − dz² is +0.13, with z along the axis of Vzz. These counts move charge from anions to cations, so they compare only between sites with like neighbours, and to about 0.03 electron. A positive imbalance makes Vzz more positive, but uneven p orbitals, which aren't counted, often outweigh it."]}, "run_times": {"this_property": ["r²SCAN single point with electric field gradients, 2 runs (6 atoms, spin-polarised): 54 s (12×12×12 k-mesh) and 2.0 min (3,888 k-points) on 16 vCPUs (AMD EPYC).", "r²SCAN single point (6 atoms, 10×10×10 k-mesh, spin-polarised): 41 s on 16 vCPUs (AMD EPYC).", "Together these used 58 vCPU-minutes."]}}